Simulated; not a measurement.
{"formula": "CeRu4Sb12", "space_group": "Im-3", "property": "relaxed structure and ground state", "method": {"name": "PBE", "program": "dft", "in_general": "The crystal is relaxed with density functional theory in a plane-wave PAW code, using PBE, a GGA functional, with spin. DFT starts from a learned potential's guess (PET-MAD or PET-OMat) where that lies near the starting structure, and from the starting structure too where the guess goes far. A few collinear magnetic orders are tried wherever a moment survives, and the relaxation keeps the starting symmetry unless such an order lowers it. All this is at 0 K, for perfectly ordered crystals, without zero-point energy, spin–orbit coupling, a Hubbard U or long-range dispersion forces."}, "notes": ["Ce's 4f electrons are in the valence. Functionals often place such levels poorly, and we haven't tested PBE on them."], "values": {"volume_Å3_per_atom": 24.23, "density_g_per_cm3": 8.09, "formation_energy_eV_per_atom": -0.319, "band_gap_eV": 0.12, "least_direct_gap_eV": 0.12, "magnetic_order": "antiferromagnetic", "net_spin_moment_μB_per_formula_unit": 0.0, "largest_atomic_spin_moment_μB": 0.65}, "structure": {"cell": {"a": 9.374}, "sites": [["Ce", "2a", 0, 0, 0], ["Ru", "8c", 0.25, 0.25, 0.25], ["Sb", "24g", 0, 0.1577, 0.3386]], "relaxed_in": "PBE", "starting_structure": "a calculated one from the Materials Project", "before_relaxation": {"space_group": "Im-3", "cell": {"a": 9.377}, "sites": [["Ce", "2a", 0, 0, 0], ["Ru", "8c", 0.25, 0.25, 0.25], ["Sb", "24g", 0, 0.158, 0.3383]]}}, "notes_on_the_results": {"notes": ["Relaxed CeRu₄Sb₁₂: space group Im-3, 17 atoms in the primitive cell, 24.23 Å³ per atom, 8.09 g/cm³", "Neighbours: Ce has 12 Sb at 3.50 Å [distorted icosahedron]. Ru has 6 Sb at 2.63 Å [octahedron, angles 85 to 95°]. Sb has 2 Ru at 2.63 Å (126° apart), 2 Sb at 2.96 and 3.03 Å and 1 Ce at 3.50 Å.", "Formation energy: −0.319 eV per atom, from fcc Ce (space group Fm-3m), hcp Ru (space group P6_3/mmc) and rhombohedral Sb (space group R-3m).", "Magnetism: antiferromagnetic, with no net moment. Spins are opposed in all of the Ce–Ce pairs at 8.12 Å and in none at 9.37 Å. The spins form alternating (100) layers, 4.7 Å apart. The moments within atomic spheres, whose radii are about 0.4 of each atom's shortest bond and so grow with it, are Ce ±0.65 μB.", "This is the lowest state found from five collinear starts. On the structure relaxed from parallel spins, rougher runs with fewer k-points give the states these energies in meV per Ce, by the share of Ce–Ce pairs that are opposed: this order (all at 8.12 Å), −7.9; half at 8.12 Å, −6.9; parallel on Ce, −2.2; no moments, 0. With the full k-points, and relaxed only where that promised a gain, this state lies 9.7 meV per Ce below the state without moments. This order promised next to none, so its structure is the one to which the parallel start relaxed.", "Band gap (PBE): 0.12 eV, direct. That is in the zone of the magnetic cell, which is twice as large as the crystal's primitive cell and folds its bands."]}, "run_times": {"this_calculation": ["PBE single point, 10 runs: from 5 s (17 atoms, 3×3×3 k-mesh, light settings) to 92 s (34 atoms, 16 k-points, spin-polarised, light settings) on 4 vCPUs, summing to 4.2 min.", "PBE single point, 8 runs (spin-polarised): from 31 s (17 atoms, 3×3×3 k-mesh) to 5.8 min (34 atoms, 16 k-points, light settings) on 16 vCPUs, summing to 16 min.", "PBE relaxation, 4 runs (17 atoms, 5×5×5 k-mesh, spin-polarised): from 24 s (2 steps) to 88 s (6 steps) on 16 vCPUs (AMD EPYC), summing to 3.3 min.", "PBE single point with band energies, 4 runs (34 atoms, 54 k-points, spin-polarised): from 70 s (bands at 15 k-points) to 4.1 min (bands at 17 k-points) on 16 vCPUs, summing to 11 min.", "Together these used 8.3 vCPU-hours."]}}